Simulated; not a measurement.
{"formula": "SrClF", "space_group": "P4/nmm", "property": "point defect", "of": {"defect": "F on Cl's site"}, "method": {"name": "r²SCAN supercell at one k-point, searched from several starting structures in PBEsol, corrected for its size, and set against HSE06's band edges", "program": "VASP 6.6.1, with our DFT code for the band edges and the permittivity, and pydefect 0.10.1 for the correction"}, "notes": ["Cl₂ and F₂ are taken as no richer than at 1000 K and 1 bar, and all else is at 0 K.", "The remaining notes are on the crystal's structure and ground state.", "The gap of a halide in r²SCAN is typically 25 to 35% too narrow, by our tests."], "caution": "Some of these results are doubtful; see the notes after them.", "values": {"host_band_gap_eV": 7.37, "stable_charges": [0, -1], "transition_levels": [{"charges": "0/-1", "above_valence_band_eV": 7.22, "below_conduction_band_eV": 0.15}], "formation_energy_with_fermi_level_at_valence_band_top_eV": {"0": 0.67, "-1": 7.89, "-2": 15.45}, "formation_energy_with_fermi_level_in_mid_gap_eV": 0.67, "growth_for_these_energies": {"favours_the_defect": "most", "chemical_potentials_from_elements_at_0_K_eV": {"F": -3.09, "Cl": -1.2}, "in_equilibrium_with": ["solid SrF₂ from the Materials Project"]}, "opposite_growth": {"chemical_potentials_from_elements_at_0_K_eV": {"F": -3.47, "Cl": -1.2}, "in_equilibrium_with": ["solid SrCl₂ from the Materials Project"], "adds_to_formation_energy_eV": 0.37}, "unpaired_electrons": {"0": 0, "-1": 1}}, "structure": {"origin_choice": 2, "cell": {"a": 4.124, "c": 6.98}, "sites": [["Sr", "2c", 0.25, 0.25, 0.2002], ["Cl", "2c", 0.25, 0.25, 0.6453], ["F", "2a", 0.75, 0.25, 0]], "relaxed_in": "r²SCAN", "starting_structure": "a measured one from the Crystallography Open Database"}, "ground_state": {"method": "r²SCAN", "program": "our DFT code", "energy_above_hull_meV_per_atom": 0, "magnetic_order": "none"}, "notes_on_the_results": {"notes": ["Charges from +2 to −2 were calculated, in a supercell of 48 atoms whose images lie 10.8 Å apart. There, at one mean-value k-point, away from Γ, VASP relaxed 17 defect structures with PBEsol, and then, with r²SCAN, the best at each charge that the defect held. A relaxation stops, often at its first step in the second functional, once it is predicted to gain under 4 meV more in the first or 8 meV in the second, and that gain is counted. One that runs out of steps may have up to 50 meV left. The size correction (after Kumagai and Oba) uses a static permittivity of 8.1.", "Aligned by the mean electrostatic potential, HSE06's valence-band top lies 0.60 eV below r²SCAN's, and its conduction-band bottom 0.26 eV above r²SCAN's, whose gap is 6.51 eV with the supercell's settings. Unless it is said below, a deep level stays put while those edges move, so its depth changes by that edge's shift.", "At a charge of 0, it has 2 Sr at 2.53 Å, 4 F at 2.75 to 3.31 Å and 2 Cl at 3.47 Å, where Cl had 5 Sr at 3.11 Å, 4 F at 3.22 Å and 4 Cl at 3.55 Å (of which 3 Sr are now 3.40 to 3.51 Å away and 2 Cl are now 3.93 Å away), and lies 0.6 Å off the site. At a charge of −1, with one unpaired electron and 60% of the atoms' spin on two Sr and one F, it has 3 Sr at 2.44 to 2.74 Å, 1 F at 2.90 Å and 2 Cl at 2.99 Å, where Cl had 5 Sr at 3.11 Å, 4 F at 3.22 Å and 4 Cl at 3.55 Å (of which 2 Sr are now 4.08 Å away, 2 Cl are now 4.32 Å away and 3 F are now 3.57 to 4.36 Å away), and lies 1.3 Å off the site. At a charge of +1 the defect has the localised hole. It is shared by two F, which close from 2.75 to 2.06 Å and hold 70% and 28% of its orbital.", "At a charge of −2 it or the atoms near it can rearrange, but the best such structure that was found misses being stable by 0.19 eV where it comes nearest: it has 3 Sr at 2.49 to 2.55 Å, 3 Cl at 2.76 Å and 1 F at 3.20 Å, where Cl had 5 Sr at 3.11 Å, 4 F at 3.22 Å and 4 Cl at 3.55 Å (of which 2 Sr are now 4.70 Å away, 2 Cl are now 4.71 Å away and 3 F are now 4.28 to 5.25 Å away), and lies 2.0 Å off the site.", "The following capture's numbers are only for information, and aren't settled, since the energy of one of its two charges isn't. At a charge of +1 the defect can capture an electron from the conduction-band bottom, which frees 6.32 eV. The atoms then move, by 4.8 amu^½ Å in mass-weighted distance, and give 2.12 eV to phonons, so the emission peaks at 4.20 eV. Of that relaxation, 0.48 eV is the correction for the cell's size, mostly for the ions' polarisation beyond it. The motion and its forces are only those within the cell. By the forces that set off that motion, the phonons' mean energy is 44 meV, and so the Huang–Rhys factor is 48. That makes the band 0.72 eV wide at half its height in the cold, and 0.87 eV at 300 K. The two states' parabolas cross 2.1 eV up, which is the classical barrier to capture without light. Any error in HSE06's gap passes into these energies.", "A hole traps itself beside it by 1.05 eV, and in the perfect crystal by 1.19 eV, so the defect hardly binds it, and the energy and levels at a charge of +1 aren't counted.", "These numbers aren't settled, and are only for information. With the Fermi level at the valence-band top, the formation energy came out at −0.37 eV at a charge of +1. A localised carrier's energy is from an orbital of the distorted cell without it, and moves with its band edge from r²SCAN to HSE06. Counted from the valence-band top, the runs put the level (+1/0) at 1.05 eV.", "The level (0/−1) lies inside r²SCAN's own conduction band, and would leave the gap if it moved with that edge to HSE06's. An electron that might trap itself beside it wasn't sought. Only the nearest neighbours are listed, so longer bonds may be left out. HSE06 often makes so wide a gap too narrow, by a few tenths of an eV or, in the widest, by over 2 eV, so levels may lie further from one edge or both than is given, and one just inside the true gap may be missed. The edges' error also passes into the formation energies of charged states, and of those with a shallow or localised carrier."], "on_the_method": {"known_error": "This sort of defect wasn't checked systematically, but donors' levels deeper than 0.1 eV were 0.4 eV from measured ones on average, and anion vacancies' 0.6 eV; formation energies were 0.5 eV off for Schottky and Frenkel pairs, nearly all in halides, and a like calculation of neutral oxygen vacancies was 0.8 eV off."}}, "run_times": {"this_property": ["Our DFT code, r²SCAN single point (6 atoms, 72 k-points): 8 s on 4 vCPUs (Intel Xeon).", "Our DFT code, HSE06 single point (6 atoms, 75 k-points): 8 s on 16 vCPUs (Intel Xeon).", "Our DFT code, r²SCAN single point with band energies (6 atoms, 245 k-points, bands at 4 k-points): 9 s on 4 vCPUs (Intel Xeon).", "Our DFT code, r²SCAN DFPT Γ-point phonons, permittivity and Born charges with their ground state (6 atoms, 72 k-points, further k-points of its own for the field's response): 15 s on 4 vCPUs (AMD EPYC).", "pydefect, finite-size charge corrections, 22 runs: 2 to 4 s each on 4 vCPUs (AMD EPYC), summing to 54 s.", "Its runs, timed or not, include those on the perfect crystal, and any on an element, but not those behind its hull of competing phases."]}}